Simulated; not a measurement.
{"formula": "AgCuPO4", "space_group": "I-4", "property": "orbital make-up of the electronic states", "method": {"name": "r²SCAN+U (U = 3 eV on Cu), with Löwdin's projections of the states", "program": "our DFT code", "known_error": "In our tests on eleven compounds of Cr to Ni, VASP's U, which acts on other orbitals than our DFT code's, gave the d states 1 to 9 points more of the valence edge, in one made the lowest empty state another band's, and moved the d states' centre up by up to 0.4 eV and the anion's p down by up to 0.6 in the five where those were compared, while another choice of orbitals often changes a share by 10 to 60% of itself."}, "notes": ["Our DFT code projects the states on free atoms' orbitals, made orthogonal by Löwdin's method, and our own script averages over energy, so counts and shares are approximate.", "A shell's centre is the mean energy of the middle 80% of its filled states, over all its element's atoms, and its marks are the means around their 10% and 90% points. Its count includes its share of the bonds, so a formally empty shell has one too.", "What a shell has below the lowest energy that is counted, as in the 2s bands of N, O and F, is left out, so its count can be short.", "Energies are from the valence-band top, and states are counted down to −12 eV. A shell may have gaps between its marks, so its centre is a mean and needn't be a level. Weight in a distant band can pull a mark far out, and the centre too.", "The U lowers the filled states of the shell that it acts on and raises the empty ones, so these figures depend on its size.", "The shares of the highest filled and the lowest empty state are means over any states that are degenerate with them. Those within 0.3 eV can differ, since a flatter band nearby can outweigh that state.", "The rest of the states lies in shells that aren't named, such as most elements' outer s, or in no orbital, as between the atoms. Most metals' empty p shells aren't projected on, so their neighbours' counts and shares take in part of that weight.", "The remaining notes are on the crystal's structure and ground state.", "In our tests on ten oxides and oxychlorides of divalent Cu, the gap in r²SCAN with a U missed measured ones by 0.4 eV on average, and was from 1.0 too narrow to 0.4 too wide.", "r²SCAN+U can choose the wrong magnetic order, or give one to a crystal that really has none.", "Where Cu is beyond divalent, the gap and the moments can be false: r²SCAN with a U gave both to LaCuO₃, whose films are paramagnetic metals (Wang et al., arXiv:2504.07369, 2025)."], "caution": "The crystal's structure or ground state is in some doubt; see the notes after the results.", "values": {"filled_shells": {"Ag 4d": {"electrons_per_atom": 9.9, "centre_eV": -1.7, "lower_mark_eV": -3.6, "upper_mark_eV": -0.5}, "Cu 3d": {"electrons_per_atom": 9.2, "centre_eV": -4.12, "lower_mark_eV": -6.3, "upper_mark_eV": -2.2}, "P 3p": {"electrons_per_atom": 1.1, "centre_eV": -6.18, "lower_mark_eV": -7.4, "upper_mark_eV": -3.1}, "O 2p": {"electrons_per_atom": 5.1, "centre_eV": -4.03, "lower_mark_eV": -7.4, "upper_mark_eV": -1.2}}, "shares_within_0.3_eV_of_the_valence_band_top_percent": {"Ag 4d": 56, "O 2p": 36, "Cu 3d": 4, "P 3p": 1, "the rest": 3}, "shares_within_0.3_eV_of_the_conduction_band_bottom_percent": {"Cu 3d": 67, "O 2p": 24, "Ag 4d": 2, "P 3p": 1, "the rest": 6}, "shares_of_the_highest_filled_state_percent": {"Ag 4d": 53, "O 2p": 41, "Cu 3d": 3, "P 3p": 1, "the rest": 2}, "shares_of_the_lowest_empty_state_percent": {"Cu 3d": 73, "O 2p": 19, "P 3p": 1, "the rest": 7}}, "structure": {"cell": {"a": 5.514, "c": 5.956}, "sites": [["Ag", "2a", 0, 0, 0], ["Cu", "2b", 0, 0, 0.5], ["P", "2c", 0, 0.5, 0.25], ["O", "8g", 0.131, 0.3085, 0.3958]], "relaxed_in": "r²SCAN+U (U = 3 eV on Cu)", "starting_structure": "a calculated one from the Alexandria database"}, "ground_state": {"method": "r²SCAN+U", "program": "our DFT code", "energy_above_hull_meV_per_atom": 36, "magnetic_order": "antiferromagnetic"}, "notes_on_the_results": {"notes": ["The remaining notes are on the crystal's structure and ground state.", "Another structure of this formula, a measured one (COD 4332531) in space group P2_1/c, lies 31 meV per atom below the crystal.", "The electrons with a U may settle in several states, and this is the lowest that a search found in this cell."]}, "run_times": {"this_property": ["Our DFT code, r²SCAN+U single point with density of states (28 atoms, 5×5×5 k-mesh, 10×10×10 k-mesh for the density of states, spin-polarised): 2.7 min on 16 vCPUs (AMD EPYC)."]}}